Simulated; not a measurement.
{"material": "amorphous HfO₂", "defect": "Cd in place of Hf", "method": "These results are calculated by density functional theory, in the hybrid HSE06 unless a key names another functional. The film is modelled by 6 periodic cells, with no surface, which were chosen from 12 for a low energy and a wide gap. First the learned potential PET-MAD-S 1.6 quenched them from the melt at about 70 K/ps, with springs to keep hot anions from pairing. r²SCAN then aged each by keeping whichever of over 100 local disturbances lowered it, and r²SCAN+rVV10 relaxed it to zero stress. Plain r²SCAN then relaxed its atoms once more. Each site is a random Hf atom of a cell. The film only relaxes about the defect, and isn't melted or annealed with it, so an impurity that was there during growth may be bonded otherwise. Our plane-wave PAW DFT code relaxed each charge at fixed volume and spin, first in r²SCAN (500 eV) from distorted starts and from the neighbouring charges' structures, and then in HSE06 (450 eV) from the best of those, at Γ. Spin–orbit coupling and zero-point motion are left out. Charged cells have Kumagai and Oba's correction, and vertical levels that of Gake et al., both in our own code, with the film's dielectric constants from perturbation theory in r²SCAN, at Γ in one to three of its cells.", "known_error": "In our tests, mostly on vacancies, H and main-group guests in oxides and nitrides, a site's thermodynamic level in HSE06 moved by 0.05 eV in VASP at the same structures (root mean square), by 0.2 in a cell four times as large, and by 0.2 with 60% more starts, which moved a mean of six sites by 0.1. Most hardly moved, and a few by 1 eV or more. Those starts moved HSE06's vertical levels by 0.4 eV, and formation energies in both HSE06 and r²SCAN by 0.2, apart from two sites in Si₃N₄. Where we compared them, HSE06's gaps of such cells lay from about 1.5 eV under measured ones (SiO₂ and AlN) to about 1 over (Nb₂O₅), so whether a level near an edge is in a real film's gap isn't settled.", "check_against_measurements": "In HSE06, eleven vertical levels in amorphous oxides were 0.9 eV from measured absorption, photoemission and detrapping energies (root mean square), which misses our bar of 0.6, though an absorption also has the attraction that these leave out. The error in a change was 1.2 eV, against 2.1 for predicting none. HSE06's thermodynamic levels in two silicate glasses failed against redox potentials in melts: under 80% of pairs were in order, and changes were worse than predicting none. A melt compensates each charge and these cells don't, and the errors follow the defect's charge, by about 1 eV for each unit.", "definitions": "A level is the Fermi level at which two relaxed charges are equal in energy, whatever barrier lies between them. A vertical level keeps the atoms of its first charge, and has no attraction between electron and hole. Each method's edges are its own highest filled and lowest empty levels of the same cell with nothing added. They can be tail states, and they and the film's own traps can lie on the miscoordinated atoms that a fast quench leaves. U is the level at which a charge gains an electron less that at which it loses one. It is given only at sites where every carrier is on or beside the defect, and the spin on the Cd changes in both steps with no bond between anions made or broken, so its mean needn't be the difference of the mean levels. A carrier counts as spread if under about half of it lies in a sphere of 15 atoms' volume. So small a cell can't hold a shallow, hydrogen-like state. A state with no unpaired electron is spin-restricted. Each method has its own state of each charge, which is the lowest that it found, except that one with a spread carrier has to be 0.7 eV lower to count, and one with a carrier trapped elsewhere 0.5 eV. Charges that weren't tried can be lower, as the film itself can trap further carriers. A bond is any contact within 0.45 Å of the covalent radii's sum that no third atom bridges at over 80°. Formation energies have the Fermi level at the method's own valence edge, and exchange atoms with hcp Cd and hcp Hf. They leave out what the glass itself gained, where undoing the defect shows a gain. If the Cd held all the change, its formal valence would be the charge plus 4. An atom's spin or share is that in its Voronoi cell.", "charges_tried": ["0", "−1", "−2"], "site": "4 of 6", "place_angstrom": [2.88, 9.16, 7.96], "bonds_of_the_Hf_that_was_there_in_r2scan": "O at 1.94, O at 1.97, O at 2.08, O at 2.18, O at 2.37, O at 2.40, O at 2.56 Å", "the_host_cells_atoms_by_number_of_bonds_in_r2scan": {"Hf": {"5": 1, "6": 12, "7": 23}, "O": {"2": 1, "3": 48, "4": 23}}, "structure_before_relaxing_made_from_the_r2scan_host": {"lattice_angstrom": [[10.731, 0.354, -0.204], [0.352, 11.184, -0.263], [-0.196, -0.263, 11.079]], "positions_angstrom": {"Hf1": [8.15, 4.39, 10.36], "Hf2": [6.52, 8.17, 0.96], "Hf3": [5.05, 9.75, 4.28], "Hf4": [5.68, 4.62, 1.51], "Hf5": [9.13, 2.59, 6.93], "Hf6": [9.93, 0.0, 9.22], "Hf7": [9.82, 0.9, 3.98], "Hf8": [9.76, 9.43, 1.29], "Hf9": [4.0, 7.22, 2.78], "Hf10": [4.37, 0.43, 7.4], "Hf11": [1.1, 4.89, 3.71], "Hf12": [6.21, 9.71, 9.57], "Hf13": [6.88, 1.65, 9.15], "Hf14": [8.8, 4.62, 2.67], "Hf15": [0.75, 5.02, 8.54], "Hf16": [2.84, 2.95, 1.49], "Hf17": [4.22, 3.53, 9.6], "Hf18": [8.93, 1.56, 1.19], "Hf19": [5.09, 0.73, 1.25], "Hf20": [7.72, 10.66, 6.11], "Hf21": [0.79, 6.07, 0.69], "Hf22": [3.02, 6.62, 5.92], "Hf23": [1.5, 8.84, 3.81], "Hf24": [3.48, 6.77, 10.52], "Hf25": [1.32, 0.41, 6.57], "Hf26": [8.81, 7.66, 9.38], "Hf27": [3.44, 3.35, 5.3], "Hf28": [8.58, 8.11, 4.08], "Hf29": [6.67, 1.88, 3.67], "Hf30": [6.2, 4.93, 4.94], "Hf31": [9.03, 5.56, 6.01], "Hf32": [1.25, 0.03, 1.23], "Hf33": [10.7, 8.42, 6.75], "Hf34": [1.67, 1.64, 9.66], "Hf35": [5.88, 6.75, 8.15], "O36": [5.63, 9.95, 0.49], "O37": [5.1, 6.67, 1.01], "O38": [7.47, 6.11, 9.5], "O39": [10.81, 1.42, 2.28], "O40": [2.19, 3.48, 8.79], "O41": [7.95, 0.95, 5.09], "O42": [9.07, 11.05, 2.36], "O43": [10.54, 1.93, 5.62], "O44": [8.76, 2.49, 3.21], "O45": [7.03, 6.04, 6.59], "O46": [2.13, 6.72, 3.82], "O47": [0.91, 9.97, 7.49], "O48": [4.83, 2.74, 2.04], "O49": [7.5, 5.55, 1.09], "O50": [7.88, 6.13, 4.14], "O51": [3.53, 10.28, 5.97], "O52": [2.49, 0.38, 8.3], "O53": [5.38, 7.78, 9.98], "O54": [5.5, 0.1, 5.78], "O55": [1.67, 4.58, 1.75], "O56": [1.22, 2.21, 0.44], "O57": [6.34, -0.13, 8.14], "O58": [2.55, 7.16, 1.2], "O59": [5.06, 2.26, 8.2], "O60": [8.18, 8.28, 2.1], "O61": [4.12, 7.58, 7.42], "O62": [6.98, 1.55, 1.65], "O63": [10.22, 4.3, 7.11], "O64": [2.44, 3.2, 3.6], "O65": [2.91, 1.73, 6.24], "O66": [9.73, 9.28, 8.5], "O67": [1.78, 5.71, 10.11], "O68": [10.23, 11.03, 0.0], "O69": [3.05, 0.75, 1.72], "O70": [9.72, 6.76, 7.74], "O71": [7.91, 3.78, 5.74], "O72": [10.1, 5.19, 10.02], "O73": [3.5, 1.85, 10.62], "O74": [8.49, 0.78, 7.7], "O75": [9.36, 9.54, 5.64], "O76": [4.84, 5.41, 3.28], "O77": [4.58, 10.01, 8.48], "O78": [1.73, 8.3, 5.84], "O79": [1.09, 10.66, 4.57], "O80": [3.34, 9.27, 3.18], "O81": [6.86, 3.97, 3.11], "O82": [3.91, 4.5, 0.41], "O83": [5.89, 0.49, 10.49], "O84": [5.64, 8.46, 2.71], "O85": [1.08, 9.51, 1.84], "O86": [5.39, 2.95, 4.89], "O87": [10.1, 4.61, 4.29], "O88": [6.19, 3.38, 10.49], "O89": [7.15, 8.39, 8.21], "O90": [10.33, 7.99, -0.09], "O91": [2.65, 8.36, 9.71], "O92": [4.42, 7.64, 4.81], "O93": [6.98, 9.12, 4.89], "O94": [10.78, 1.75, 8.21], "O95": [1.06, -0.29, 10.27], "O96": [4.49, 5.06, 6.08], "O97": [8.91, 12.51, 9.95], "O98": [8.02, 9.16, -0.31], "O99": [4.52, 5.47, 9.13], "O100": [-0.42, 8.39, 3.39], "O101": [1.52, 6.6, 7.56], "O102": [5.43, 0.21, 3.24], "O103": [2.0, 4.79, 5.6], "O104": [8.94, 3.34, 11.97], "O105": [10.29, 6.02, 2.15], "O106": [8.04, 3.32, 8.59], "O107": [10.03, 7.14, 5.25], "Cd108": [2.88, 9.16, 7.96]}}, "gap_in_hse06_ev": 5.55, "gap_in_r2scan_ev": 4.42, "levels": [{"charges": "0/−1", "above_valence_edge_in_hse06_ev": 1.41, "below_conduction_edge_in_hse06_ev": 4.14, "above_valence_edge_in_r2scan_ev": 0.49, "notes_on_hse06": ["Here the spin changes on the atoms beside the Cd, and hardly on the Cd itself."]}, {"charges": "−1/−2", "above_valence_edge_in_hse06_ev": 1.6, "below_conduction_edge_in_hse06_ev": 3.95, "above_valence_edge_in_r2scan_ev": 0.84, "notes_on_hse06": ["Here the spin changes on the atoms beside the Cd, and hardly on the Cd itself."]}], "vertical_levels": [{"from_charge": "0", "to_charge": "−1", "above_valence_edge_in_hse06_ev": 5.48, "below_conduction_edge_in_hse06_ev": 0.07}, {"from_charge": "−1", "to_charge": "−2", "above_valence_edge_in_hse06_ev": 3.05, "below_conduction_edge_in_hse06_ev": 2.5}, {"from_charge": "−2", "to_charge": "−1", "above_valence_edge_in_hse06_ev": 0.33, "below_conduction_edge_in_hse06_ev": 5.22}], "states_in_hse06": [{"charge": "0", "unpaired_electrons": 0, "carriers": "on or beside the defect", "lowest_of_the_charges_tried_at_fermi_levels": "below 1.41 eV", "formation_energy_in_r2scan_ev": 9.61, "bonds_of_the_added_Cd": "O at 2.10, O at 2.27, O at 2.30, O at 2.38, O at 2.52 Å", "new_bonds_between_anions": ["O53–O91 at 1.46 Å"], "other_minima": [{"uncorrected_energy_over_this_in_hse06_ev": -0.42, "unpaired_electrons": 0, "carriers": "some trapped elsewhere in the film"}, {"uncorrected_energy_over_this_in_hse06_ev": 0.27, "unpaired_electrons": 2, "carriers": "some trapped elsewhere in the film"}], "unpaired_electrons_tried_in_either_method": [0, 2], "starts": {"HSE06": 5, "r²SCAN": 27}, "largest_force_ev_per_angstrom": 0.039, "relaxed_positions_of_atoms_that_moved_over_0.15_angstrom": {"Hf24": [3.52, 6.29, 10.73], "Hf25": [1.48, 0.2, 6.4], "Hf35": [5.79, 6.64, 8.04], "O43": [10.59, 1.76, 5.72], "O51": [3.59, 10.37, 5.74], "O52": [2.45, 0.61, 8.17], "O53": [5.07, 7.86, 9.99], "O55": [1.54, 4.48, 1.7], "O58": [2.56, 6.97, 1.3], "O67": [1.68, 5.91, 10.11], "O78": [1.62, 8.3, 5.71], "O79": [1.11, 10.62, 4.37], "O85": [1.08, 9.41, 1.72], "O89": [6.99, 8.31, 8.27], "O91": [3.7, 8.27, 10.3], "O94": [10.59, 1.89, 8.51], "O95": [1.14, -0.42, 10.23], "Cd108": [2.66, 9.14, 8.43]}}, {"charge": "−1", "unpaired_electrons": 1, "carriers": "on or beside the defect", "lowest_of_the_charges_tried_at_fermi_levels": "above 1.41 eV and below 1.60 eV", "formation_energy_in_r2scan_ev": 10.1, "correction_included_in_hse06_ev": 0.17, "bonds_of_the_added_Cd": "O at 2.10, O at 2.19, O at 2.25, O at 2.41 Å", "atoms_with_most_spin": [{"atom": "O91", "spin": 0.89, "from_the_added_atom_angstrom": 2.2, "bonds": "Hf at 2.06, Cd at 2.19 Å"}], "other_minima": [{"uncorrected_energy_over_this_in_hse06_ev": 0.71, "unpaired_electrons": 1, "carriers": "some trapped elsewhere in the film"}], "unpaired_electrons_tried_in_either_method": [1], "starts": {"HSE06": 3, "r²SCAN": 13}, "largest_force_ev_per_angstrom": 0.025, "relaxed_positions_of_atoms_that_moved_over_0.15_angstrom": {"Hf24": [3.61, 6.52, 10.66], "Hf25": [1.48, 0.22, 6.39], "O43": [10.57, 1.77, 5.72], "O47": [0.82, 10.09, 7.42], "O51": [3.58, 10.37, 5.75], "O52": [2.44, 0.63, 8.17], "O58": [2.6, 6.99, 1.29], "O61": [4.11, 7.48, 7.53], "O67": [1.76, 5.89, 10.09], "O78": [1.63, 8.3, 5.7], "O79": [1.11, 10.63, 4.37], "O91": [2.93, 8.46, 10.46], "O94": [10.57, 1.93, 8.5], "Cd108": [2.6, 9.14, 8.41]}}, {"charge": "−2", "unpaired_electrons": 0, "lowest_of_the_charges_tried_at_fermi_levels": "above 1.60 eV", "formation_energy_in_r2scan_ev": 10.94, "correction_included_in_hse06_ev": 0.53, "bonds_of_the_added_Cd": "O at 2.08, O at 2.12, O at 2.29, O at 2.47, O at 2.54 Å", "unpaired_electrons_tried_in_either_method": [0], "starts": {"HSE06": 2, "r²SCAN": 9}, "largest_force_ev_per_angstrom": 0.006, "relaxed_positions_of_atoms_that_moved_over_0.15_angstrom": {"Hf22": [3.03, 6.74, 6.03], "Hf25": [1.48, 0.21, 6.39], "O43": [10.57, 1.78, 5.69], "O47": [0.8, 10.11, 7.4], "O51": [3.57, 10.39, 5.72], "O52": [2.44, 0.61, 8.17], "O55": [1.52, 4.45, 1.72], "O58": [2.56, 6.96, 1.33], "O61": [4.13, 7.48, 7.53], "O78": [1.63, 8.3, 5.71], "O79": [1.09, 10.6, 4.38], "O91": [2.74, 8.53, 10.48], "O94": [10.57, 1.95, 8.48], "Cd108": [2.58, 9.22, 8.52]}}]}